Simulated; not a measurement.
{"property": "adsorption energy", "adsorbate": "AlMe2Cl", "adsorbate_name": "chlorodimethylaluminium", "adsorbate_formula": "C2H6AlCl", "surface": "bare monoclinic ZrO₂(-111)", "series": ["Adsorption of the methylaluminium chlorides on bare monoclinic ZrO₂(-111), changing the number of Cl", "Adsorption of compounds of Al on bare monoclinic ZrO₂(-111), changing the ligands", "Adsorption of AlMe2Cl on bare oxides, changing the oxide", "Adsorption of AlMe2Cl on monoclinic ZrO₂(-111), changing how the surface is ended"], "definition": "The energy of the slab with one adsorbate, less those of the relaxed clean slab and the free adsorbate, so that a negative one means binding. It has no zero-point, thermal or spin–orbit term.", "method": "Plane-wave PAW DFT, with a dipole correction and Gaussian smearing of 0.01 eV, extrapolated to none. r²SCAN+rVV10 relaxed the slabs at a cutoff of 570 eV with the Γ point. rev-vdW-DF2, RPBE-D3, HSE06-D3 and ωB97M-V are self-consistent single points on those structures, at 510 eV (570 for ωB97M-V). D3 is the dftd3 library's, with zero damping for RPBE and Becke–Johnson damping for HSE06. The free adsorbate is in a box, at Γ, relaxed from a conformer that the learned potential OrbMol chose. The DFT code's cutoffs are the middle of a smooth edge, and its single points have its search for lower electronic states. The slab's runs have no spin, and that with the adsorbate was tested for a magnetic state.", "slab": "The slab was cut from the bulk crystal, with 3 trilayers, of which the lowest is held. Its back is bare and relaxed. Its cell has 72 O and 36 Zr, and one adsorbate on one side, which is 0.75 per nm².", "search": "The learned potential PET-MAD with D3 and another learned potential proposed poses from 240 starts and 48 further moves. DFT took a few steps in 10 trials, and went on to relax 4. The search was for the whole molecule, and didn't look for its reactions, whose products may lie much lower. Starts were put in contact, so a barrier may lie between the gas and a structure here.", "known_errors": "Against 25 measured energies of small molecules on bare MgO, TiO₂ and ZnO, r²SCAN+rVV10 passed our check. It missed them by 0.12 eV on average (20% of their mean), always binding too strongly, and changes between like cases by 0.08 eV (23%). The other methods' errors in the energies were 9% in rev-vdW-DF2, 17% in RPBE-D3, 24% in HSE06-D3 and 19% in ωB97M-V. None of those adsorbates had Al or Cl, so this case counts as unchecked. In 76 adsorptions of molecules on silicon and, less often, its oxide and nitride, mostly weak ones, the mean differences from our values corrected to CCSD(T) were 8% (0.05 eV) for r²SCAN+rVV10, 10% for rev-vdW-DF2, 12% for ωB97M-V, 15% for RPBE-D3 and 17% for HSE06-D3. In 70 random cases, two searches that were at least as thorough as this one differed by over 0.05 eV in five (by up to 1.2 eV, or about 50%), and in a sixth only one of them found a minimum with the molecule whole. So a lower structure is missed in a few per cent or more. In 25 cases, 1.3 to 2 times the area moved the energy by 0.02 eV on average (1%), and 0.19 at most. In 27 cases on nine crystalline faces, a slab half as thick again moved it by 0.01 eV on average (1%) and 0.08 at most, but on rutile TiO₂(110) the thickness moved it by up to 0.3 eV (12%).", "notes": ["The energies count from a single molecule, but its vapour can be largely dimers or larger clusters, from which it would bind less strongly."], "adsorption_energy_eV": {"r²SCAN+rVV10": -2.84, "rev-vdW-DF2": -2.45, "RPBE-D3": -2.28, "HSE06-D3": -3.02, "ωB97M-V": -2.92}, "agreement": "The 5 functionals agree on the sign. They span 0.74 eV, or 26% of r²SCAN+rVV10's value.", "the_same_from_half_of_[AlMe2Cl]2_eV": {"r²SCAN+rVV10": -2.12, "rev-vdW-DF2": -1.81, "RPBE-D3": -1.7, "HSE06-D3": -2.32, "ωB97M-V": -2.23}, "log10_of_the_desorption_rate_per_s": {"about": "Only an estimate, which takes the binding energy for the barrier. Its prefactor of 1e16 per second is assumed, and could be off by two or three powers of ten. Each 0.1 eV of error in the energy is about another, and r²SCAN+rVV10 mostly binds too strongly, so the true rate is probably higher, and may lie outside the range. A reaction may come first.", "150 °C": {"r²SCAN+rVV10": -18, "range_over_the_functionals": [-20, -11]}, "300 °C": {"r²SCAN+rVV10": -9, "range_over_the_functionals": [-11, -4]}}, "in_r²SCAN+rVV10": {"geometry": {"about": "A bond here is a distance within 0.4 Å of the sum of two covalent radii, or 0.3 Å with H.", "binding": "Its Al is bonded to 1 O of the surface; its Cl is bonded to 1 Zr of the surface; 1 of its C is bonded to 1 Zr of the surface.", "bonds_to_the_surface": {"adsorbate Al (which had bonds to 2 C and 1 Cl) to surface O (which had bonds to 2 Zr)": {"ang": [1.76], "bond_index_ICOBI": [0.6]}, "adsorbate Cl (which had bonds to 1 Al) to surface Zr (which had bonds to 6 O)": {"ang": [2.72], "bond_index_ICOBI": [0.38]}, "adsorbate C (which had bonds to 1 Al and 3 H) to surface Zr (which had bonds to 6 O)": {"ang": [2.85], "bond_index_ICOBI": [0.15]}}, "height_of_its_lowest_Cl_over_the_outermost_O_ang": 1.35, "its_most_changed_bonds_free_and_adsorbed_ang": {"Al–Cl": [[2.112, 2.296]], "Al–C": [[1.937, 2.01], [1.937, 1.943]], "C–H": [[1.091, 1.101], [1.093, 1.099], [1.094, 1.089], [1.093, 1.095]]}, "angles_free_and_adsorbed_deg": {"at its bonded Al": [[116.4, 116.5, 127.1], [106.4, 107.5, 118.3]]}, "largest_move_in_the_slab_but_for_H_ang": {"O": 0.27}, "shortest_distance_to_its_periodic_images_ang": 7.52}, "parts_of_the_energy_eV": {"straining_the_slab": 0.75, "straining_the_adsorbate": 0.89, "joining_the_two_in_those_shapes": -4.48}, "rVV10's_term_within_the_whole_eV": -0.41, "bader_charges_e": {"net_on_the_adsorbate's_atoms": 0.1, "at_its_closest_bonds_before_and_after": {"adsorbate Al (which had bonds to 2 C and 1 Cl)": [2.36, 2.45], "surface O (which had bonds to 2 Zr)": [-1.21, -1.48], "adsorbate Cl (which had bonds to 1 Al)": [-0.85, -0.81], "adsorbate C (which had bonds to 1 Al and 3 H)": [-0.77, -0.74]}}, "dipole_of_the_free_adsorbate_debye": 2.09, "shift_of_the_vacuum_level_on_adsorption_eV": 0.2, "other_relaxed_structures": [{"binding": "Its Al is bonded to 1 O of the surface; its Cl is bonded to 1 Zr of the surface.", "closest_bonds": ["adsorbate Al (which had bonds to 2 C and 1 Cl) to surface O (which had bonds to 2 Zr), 1.76 Å", "adsorbate Cl (which had bonds to 1 Al) to surface Zr (which had bonds to 6 O), 2.72 Å"], "energy_from_the_same_zero_eV": -2.83}], "structure": {"about": "In Å, from the slab's nearest atom, with z along the outward normal.", "cell_ang": [[11.97, 0.0, 0.0], [-4.981, 11.115, 0.0], [0.0, 0.0, 30.0]], "adsorbate": ["Al 0.05 0.71 1.61", "C 0.95 -0.31 3.00", "H 1.97 -0.57 2.70", "H 0.43 -1.26 3.20", "H 1.01 0.23 3.95", "C -1.87 1.24 1.90", "H -2.72 0.78 1.39", "H -2.08 2.31 1.97", "H -1.98 0.83 2.91", "Cl 1.27 2.64 1.34"], "nearest_atoms_of_the_slab": ["O 0.00 0.00 0.00", "Zr -1.73 0.86 -0.92", "O -2.83 2.76 -0.51", "O -2.88 -1.08 -0.54", "Zr 1.56 3.03 -1.34", "O 3.57 2.61 -0.67", "O -0.45 2.45 -1.20", "O 2.84 -0.99 -0.48", "O 0.40 4.82 -1.13", "O -3.51 0.91 -2.16", "Zr 1.02 -0.94 -1.54", "O 1.98 1.03 -1.95", "Zr -1.62 4.28 -1.22", "Zr -4.76 -0.68 -1.44"]}}, "orbital_levels_from_the_vacuum_eV": {"about": "A thin slab's edges differ from a thick crystal's, and may be those of either face. An empty level within 1.2 eV of the vacuum is left out.", "r²SCAN+rVV10": {"clean_slab_over_the_whole_zone": {"highest_filled": -6.85, "lowest_empty": -2.74}, "free_adsorbate": {"highest_filled": -6.88}, "with_the_adsorbate_on_the_mesh": {"highest_filled": -6.77, "lowest_empty": -2.92, "shares_of_those_on_the_adsorbate": [0.9, 0.01]}}, "HSE06": {"clean_slab_over_the_whole_zone": {"highest_filled": -7.54, "lowest_empty": -2.34}, "free_adsorbate": {"highest_filled": -7.51}, "with_the_adsorbate_on_the_mesh": {"highest_filled": -7.37, "lowest_empty": -2.53, "shares_of_those_on_the_adsorbate": [0.91, 0.01]}}}, "runs_below": "They are those on the slab with its adsorbate, and any that ran out of memory. The references' had like inputs, and are left out with their warnings. The first steps were stopped after six on purpose, which the DFT code can call a failure.", "run_times": ["relaxations with a learned potential, and not DFT (118 atoms): 15 s on one shared H100.", "search for poses with the learned potential PET-MAD-S 1.6.0 and D3 (118 atoms): 1,718 s on 16 vCPUs (AMD EPYC).", "r²SCAN+rVV10 first steps from several poses in the DFT code, 3 runs (118 atoms): 269 to 475 s each on 8 vCPUs (AMD EPYC).", "r²SCAN+rVV10 relaxation, 4 runs (118 atoms): 58 to 235 s each on 8 vCPUs (AMD EPYC).", "r²SCAN+rVV10 single point, 2 runs (118 atoms): 229 to 242 s each on 8 vCPUs (AMD EPYC).", "rev-vdW-DF2 and RPBE single points (118 atoms): 67 s on 8 vCPUs (AMD EPYC).", "HSE06 single point (118 atoms): 23 s on one H200.", "ωB97M-V single point (118 atoms): 46 s on one H200.", "run in the DFT code that needed more memory: 62 s on 8 vCPUs (AMD EPYC)."]}